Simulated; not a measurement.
{"formula": "LaYAgZn", "space_group": "F-43m", "property": "optical response and colour of a metal", "method": {"name": "r²SCAN", "program": "dft", "known_error": "In our tests on 21 metals, its reflectance near 633 nm missed the measured one by 4 percentage points in the median, but by 19 to 28 in copper, TiN and AuAl₂, and in an earlier test by 38 in VN."}, "notes": ["The spectrum is that of independent particles, without local fields or spin–orbit coupling. The free electrons' damping isn't calculated, but taken as 0.1 eV. The transitions between bands are smeared by 0.1 eV, and their lifetimes, which would smooth peaks and dips, are left out.", "A reflectance is a flat surface's at normal incidence, and the colour is that of its mirror reflection in daylight. They and ε are means over polarisations. The film is free-standing and has that mean ε, and the sunlight is AM1.5G. The sphere is far smaller than the wavelength, and a value for a range is a mean over photon energy. The dip is the lowest clear local minimum from 390 to 750 nm, and its place is only rough.", "r²SCAN puts the filled d bands of Ag too high, so any transitions from them begin too low, in a true metal by some tenths of an eV. r²SCAN misplaces the f levels of La, so the transitions from or to them are unreliable.", "The lowest plasmon is taken as the first energy at which ε₁ rises through zero with an ε₂ under 2, or under 5 if that zero is sharp. The strongest peak of energy loss can lie far higher."], "structure": {"cell": {"a": 7.406}, "sites": [["La", "4a", 0, 0, 0], ["Y", "4b", 0.5, 0.5, 0.5], ["Ag", "4c", 0.25, 0.25, 0.25], ["Zn", "4d", 0.75, 0.75, 0.75]], "relaxed_in": "r²SCAN", "starting_structure": "a calculated one from the Alexandria database"}, "values": {"unscreened_plasma_energy_of_free_electrons_eV": 3.86, "lowest_plasmon_eV": 5.25, "interband_onset_eV": null, "reflectance_percent": {"450 nm": 52, "550 nm": 44, "633 nm": 51, "650 nm": 53}, "permittivity_at_633_nm": {"ε1": -3.1, "ε2": 12}, "dip_in_reflectance": {"wavelength_nm": 540, "reflectance_percent": 44}, "interband_ε2": {"0.5 eV": 83, "0.75 eV": 40, "1 eV": 28, "1.25 eV": 22, "1.5 eV": 18, "2 eV": 12, "3 eV": 8.0, "5 eV": 5.8}, "plasmonic_quality_−ε1/ε2_at_633_nm": 0.25, "colour_CIELAB": {"L*": 74, "a*": 7, "b*": -4, "C*": 8}, "sunlight_absorbed_by_an_opaque_piece_percent": 42, "daylight_through_a_10_nm_film_percent": 37, "absorption_of_a_small_sphere_in_water_um2_per_um3": {"400 to 700 nm": 23, "700 to 1350 nm": 6.9}, "mean_interband_ε2_from_800_to_2500_nm": 33}, "ground_state": {"method": "r²SCAN", "program": "dft", "energy_above_hull_meV_per_atom": 35, "magnetic_order": "none"}, "notes_on_the_results": {"notes": ["The mean ε₁ first rises through zero at 2.27 eV, but with an ε₂ of 11 that is too damped to count as a plasmon. The lowest zero that is sharp, or has little loss, is the plasmon at 5.25 eV.", "Up to 8 eV, the mean ε₂ of the transitions between bands has local peaks of 97 at 0.4 eV, 8.2 at 4.8 eV and 6.6 at 5.8 eV. It is already over 1 at 0.3 eV, the lowest energy that is looked at, so no onset is given. A clear window, in which it stays under 1 just above the plasmon, is looked for only where the plasmon lies under 5 eV.", "Between 0.5 and 5 eV, a small sphere of it in water absorbs with its most prominent peak at 4.59 eV, where its cross-section for each volume is 67 μm² per μm³ and ε is −0.55 + 5.8i. By 5 eV that cross-section has risen further, to 92. The sphere's plasmon needs ε₁ near −3.5 and a small ε₂."]}, "run_times": {"this_property": ["r²SCAN single point with independent-particle optics (4 atoms, 9×9×9 k-mesh, 73 bands, k·p interpolation between the k-points): 28 s on 4 vCPUs (AMD EPYC)."]}}